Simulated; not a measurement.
{"formula": "CeCd(AsO4)2", "space_group": "I-4m2", "property": "refractive index and optical absorption", "method": {"name": "r²SCAN by independent particles, moved to HSE06's gap, without excitons, local fields, phonons or spin–orbit coupling", "program": "dft", "known_error": "In our tests on 54 crystals with direct gaps over 1.2 eV, it missed the refractive index measured below the gap by 3% on average, while Abbe numbers were about a quarter too high, and absorption near the edge was often only half the measured."}, "notes": ["Local fields, which are strong in a molecule or a molecular ion, would lower the index most along its bonds, and can halve the birefringence. r²SCAN misplaces the f levels of Ce, so the transitions from or to them are unreliable.", "The onsets share the error of HSE06's gap. In our three tests on gaps that end in an empty f level, HSE06 without spin–orbit coupling lay 0 to 1.1 eV above the measured optical gap.", "Coordinates of k are in the reciprocal axes of the conventional cell.", "The remaining notes are on the crystal's structure and ground state.", "The gap of an oxide of Zn, Cd, In or tetravalent Sn in r²SCAN is often half the real one."], "caution": "Some of these results are doubtful; see the notes after them.", "values": {"refractive_index_at_long_wavelengths": 1.99, "electronic_permittivity": 3.94, "refractive_index_at_589_nm": 2.08, "refractive_index_at_589_nm_by_polarisation": {"across c": 2.03, "along c": 2.16}, "birefringence_at_long_wavelengths": 0.115, "birefringence_at_589_nm": 0.134, "abbe_number": 12, "onset_of_direct_absorption_at_1_per_μm_eV": 3.36, "onset_above_band_gap_eV": 0.0, "onset_of_direct_absorption_at_10_per_μm_eV": 3.46, "direct_absorption_at_589_nm_per_μm": 0, "efficiency_of_an_ideal_solar_cell_0.5_μm_thick_by_direct_absorption_percent": 1.9}, "structure": {"cell": {"a": 7.103, "c": 6.359}, "sites": [["Ce", "2a", 0, 0, 0], ["Cd", "2c", 0, 0.5, 0.25], ["As", "2b", 0, 0, 0.5], ["As", "2d", 0, 0.5, 0.75], ["O", "8i", 0.1796, 0, 0.6752], ["O", "8i", 0.3157, 0, 0.0826]], "relaxed_in": "r²SCAN", "starting_structure": "a calculated one from the Alexandria database"}, "ground_state": {"method": "r²SCAN", "program": "dft", "energy_above_hull_meV_per_atom": 4, "magnetic_order": "none"}, "notes_on_the_results": {"notes": ["Every transition is moved up by 1.34 eV, which makes the least direct gap 3.36 eV, as in HSE06. That is also its band gap.", "The transition across r²SCAN's least direct gap, at the zone-boundary point k = (0.5, 0, 0.5), is weak: its Kane energy 2|p|²/m is 0.02 eV, as a mean over polarisations (0.02 across c and 0.00 along c). That is summed over the 2 transitions within about 0.03 eV of the lowest. No transition at that point up to 3.0 eV higher has a mean Kane energy of 1 eV. But absorption is strong just above that gap, so the transition across the least direct gap doesn't describe the edge.", "The polarisations' onsets lie close together: their spread, from where one reaches 1 per μm to where all do, is 0.01 eV.", "Up to 10 eV, the mean ε₂, smoothed by 0.1 eV, has peaks of 4.0 at 4.1 eV, 2.3 at 7.7 eV, 3.4 at 9.1 eV and 4.0 at 9.9 eV.", "Spin–orbit coupling, which is left out, narrows the least direct gap by 0.13 eV, and may move the onsets by as much."]}, "run_times": {"this_property": ["HSE06 single point with band energies (12 atoms, 4×4×4 k-mesh, bands at 3 k-points): 34 s on 16 vCPUs (AMD EPYC).", "r²SCAN single point with independent-particle optics (12 atoms, 5×5×5 k-mesh, 103 bands, k·p interpolation between the k-points): 52 s on 4 vCPUs (Intel Xeon).", "r²SCAN single point with independent-particle optics (12 atoms, 5×5×5 k-mesh, 1 k-point for the optics, 30 empty bands): 24 s on 4 vCPUs (Intel Xeon).", "Together these used 14 vCPU-minutes."]}}